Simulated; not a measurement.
{"formula": "TiF3", "space_group": "R-3c", "property": "relaxed structure and ground state", "method": {"name": "rVV10", "program": "VASP 6.6.1", "in_general": "The crystal is relaxed with density functional theory in VASP, a plane-wave PAW code, using rVV10, a nonlocal van der Waals functional, with spin. DFT starts from a learned potential's guess (PET-MAD or PET-OMat) where that lies near the starting structure, and from the starting structure too where the guess goes far. A few collinear magnetic orders are tried wherever a moment survives, and the relaxation keeps the starting symmetry unless such an order lowers it. All this is at 0 K, for perfectly ordered crystals, without zero-point energy, spin–orbit coupling or a Hubbard U. VASP gives the energies, forces and stresses, and our own optimiser moves the atoms and the cell, with the stress corrected for the finite cutoff.", "caveats": ["The ground state's runs didn't search the filling of the open d or f shell, so a state of lower energy, perhaps with a gap, may have been missed."]}, "values": {"volume_Å3_per_atom": 15.2, "density_g_per_cm3": 2.86, "formation_energy_eV_per_atom": -3.468, "band_gap_eV": 0.0, "magnetic_order": "ferromagnetic", "net_spin_moment_μB_per_formula_unit": 1.0, "largest_atomic_spin_moment_μB": 0.72}, "structure": {"cell": {"a": 5.549, "c": 13.68}, "sites": [["Ti", "6b", 0, 0, 0], ["F", "18e", 0.4677, 0, 0.25]], "relaxed_in": "rVV10", "starting_structure": "a measured one from the Crystallography Open Database", "before_relaxation": {"space_group": "R-3c", "cell": {"a": 5.434, "c": 13.642}, "sites": [["Ti", "6b", 0, 0, 0], ["F", "18e", 0.4397, 0, 0.25]]}}, "measured": ["Measured at an unlisted temperature: a = 5.434 Å and c = 13.642 Å (Hoppe and Becker, Zeitschrift für anorganische und allgemeine Chemie 568, 126, 1989; COD 1540115). The relaxed volume is 4.6% larger. In the measured cell, the relaxed fractional coordinates put every atom within 0.16 Å of its measured place."], "notes_on_the_results": {"notes": ["Relaxed TiF₃: space group R-3c, 8 atoms in the primitive cell, 15.20 Å³ per atom, 2.86 g/cm³", "Neighbours: Ti has 6 F at 1.97 Å [TiF₆ octahedron]. F has 2 Ti at 1.97 Å (170° apart). The shortest Ti–Ti distance is 3.93 Å.", "DFT ends in this structure both from the starting structure and from a learned potential's guess.", "Formation energy: −3.468 eV per atom, from hcp Ti (space group P6_3/mmc) and F₂ molecules.", "Magnetism: ferromagnetic, with a net moment of 1.00 μB per formula unit (μ₀M = 0.192 T). The pairs that F bridges at over 140° are Ti–F–Ti at 3.93 Å (170°). The moments within atomic spheres, whose radii are about 0.4 of each atom's shortest bond and so grow with it, are Ti 0.72 μB.", "This is the lowest state found from 12 collinear starts. On the structure relaxed from parallel spins, rougher runs with fewer k-points give the states these energies in meV per Ti, by the share of Ti–Ti pairs that are opposed: parallel, 0; 1/6 at 3.93 Å and 1/3 at 5.55 Å, +26; 1/3 at 3.93 Å and 2/3 at 5.55 Å, +32; half at 3.93 Å and 2/3 at 5.55 Å, +40. With each relaxed and with the full k-points, the best other state of short period lies 27 meV per Ti higher. An order that turns over less often, as with two layers up and two down, or unevenly, as with one spin in four, lies closer to parallel spins, at +18.7 meV per Ti with the full k-points, but isn't counted as the best other state. The list leaves out further states, from +40 up.", "The Ti ions lie on a symmetry axis with their d level partly filled. Uniform strains that split it led to no clearly lower state, but no run started from a Jahn–Teller distortion that alternates from ion to ion. So rVV10 could have missed a gap that needs such a distortion, or an order of the orbitals or charges.", "Band gap (rVV10): none, so it is a metal. The density of states at the Fermi level, averaged over about 0.1 eV, is 0.59 per eV per atom. Its spin polarisation is 100%, in favour of the majority spin. It is a half-metal: the minority spin has a gap of 5.78 eV, with the Fermi level 5.39 eV above the gap's lower edge."]}, "run_times": {"this_calculation": ["VASP, rVV10 single point, 13 runs (8 atoms): from 19 s (50 k-points, spin-polarised, light settings) to 2.3 min (8×8×8 k-mesh, spin-polarised) on 16 vCPUs (AMD EPYC), summing to 14 min.", "VASP, rVV10 single point, 5 runs (spin-polarised, light settings): from 67 s (16 atoms, 64 k-points) to 6.2 min (32 atoms, 32 k-points) on 32 vCPUs (AMD EPYC), summing to 14 min.", "The learned potential PET-OMat, finite-difference Hessian to precondition DFT's relaxation, 9 runs: from 8 s (8 atoms) to 15 s (32 atoms) on 4 vCPUs (AMD EPYC), summing to 1.8 min.", "VASP, rVV10 relaxation, 3 runs (8 atoms, spin-polarised): from 4.5 min (6×6×6 k-mesh, 5 steps) to 9.1 min (4×4×4 k-mesh, 10 steps) on 16 vCPUs (AMD EPYC), summing to 18 min.", "VASP, rVV10 relaxation, 6 runs (spin-polarised): from 16 min (16 atoms, 90 k-points, 4 steps) to 39 min (32 atoms, 50 k-points, 5 steps) on 32 vCPUs, summing to 2.9 h.", "VASP, rVV10 single point with band energies (8 atoms, 8×8×8 k-mesh, bands at 114 k-points, spin-polarised): 3.6 min on 16 vCPUs (AMD EPYC).", "Together these used 110 vCPU-hours."]}}